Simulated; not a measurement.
{"formula": "YCu3Co4O12", "space_group": "Im-3", "property": "spin–orbit splittings at the band edges", "method": {"name": "r²SCAN with spin–orbit coupling", "program": "dft", "known_error": "In our tests on 11 semiconductors with no atom heavier than tellurium, r²SCAN's split-off energies were typically 5% under the measured ones (in Carrier and Wei, arXiv:cond-mat/0403409), while its gaps are usually too narrow, and its spin splittings have had only one test against measurement (Sakano et al., arXiv:1205.3005)."}, "notes": ["The bands, and so the gap, were made self-consistent with spin–orbit coupling, with no atom moved.", "The crystal has an inversion, which with time reversal keeps every level twofold, so no band's spins are split.", "The remaining notes are on the crystal's structure and ground state.", "r²SCAN binds monovalent Cu in oxides too weakly against divalent Cu and the metal, by about 0.1 eV for each Cu atom in our test against measurement. So it makes Cu₂O unstable against CuO and Cu, though the real one is stable.", "In a compound of low-spin Fe, Co or Ni without moments, the gap in r²SCAN+U can be too wide as well as too narrow."], "caution": "The crystal's structure or ground state is in some doubt; see the notes after the results.", "values": {"r²SCAN_gap_without_the_coupling_eV": 0.48, "r²SCAN_gap_with_the_coupling_eV": 0.45, "valence_top_at": "Γ", "conduction_bottom_at": "Γ", "valence_spin_splitting_meV": 0, "valence_spin_splitting_coefficient_α_eV_Å": 0, "conduction_split_off_energy_eV": 0.038, "conduction_spin_splitting_meV": 0, "conduction_spin_splitting_coefficient_α_eV_Å": 0}, "structure": {"cell": {"a": 7.091}, "sites": [["Y", "2a", 0, 0, 0], ["Cu", "6b", 0, 0.5, 0.5], ["Co", "8c", 0.25, 0.25, 0.25], ["O", "24g", 0, 0.1727, 0.3053]], "relaxed_in": "r²SCAN+U (U = 2.3 eV on Co)", "starting_structure": "a calculated one from the Materials Project"}, "ground_state": {"method": "r²SCAN+U", "program": "dft", "energy_above_hull_meV_per_atom": 13, "magnetic_order": "none"}, "notes_on_the_results": {"notes": ["Without the coupling, the valence edge at Γ is a threefold level. With it, the second pair of levels there lies under 1 meV lower than the first, and the third 36 meV lower. The closest fit to one threefold level has a split-off energy of 36 meV. That doesn't count as a value, since without the coupling another level lies only 70 meV beyond it, and may be among those pairs.", "Without the coupling, the conduction edge at Γ is a threefold level. With it, the edge there is fourfold, counting spins, and a twofold level lies 38 meV higher, which is the split-off energy.", "The remaining notes are on the crystal's structure and ground state.", "One compound that might be among its lowest competing phases, Cu₅Co₁₉O₃₂ (structure by analogy, space group R3m, with 56 atoms in its primitive cell), went uncalculated, so the energy above the hull may be too low."]}, "run_times": {"this_property": ["r²SCAN single point, 2 runs (20 atoms): 8 s (4×4×4 k-mesh) and 13 s (6×6×6 k-mesh) on 4 vCPUs (AMD EPYC).", "r²SCAN single point with band energies (20 atoms, 5×5×5 k-mesh, bands at 59 k-points): 9 s on 16 vCPUs (AMD EPYC).", "r²SCAN single point with band energies (20 atoms, 5×5×5 k-mesh, bands at 2 k-points): 9 s on 4 vCPUs (AMD EPYC).", "r²SCAN+SOC single point with band energies (20 atoms, 5×5×5 k-mesh, with a search for the band edges over many further k-points): 7 s on 16 vCPUs (AMD EPYC).", "Together these used 6.3 vCPU-minutes."]}}